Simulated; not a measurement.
{"formula": "KTl4Np3O12", "space_group": "I4/mmm", "property": "magnetic ground state among collinear orders", "method": {"name": "r²SCAN+U (U = 1 eV on Np)", "program": "dft", "known_error": "Our tests don't give its error for the magnetic order of a compound of Np or Pu, and it can choose the wrong order, or give one to a crystal that really has none."}, "notes": ["The moments are spins alone, and a site's is that within a sphere whose radius is about 0.4 of its atom's shortest bond.", "A label such as Np2 counts that element's sites, in the structure's order.", "The values with spin–orbit coupling rest on a further run, with no atom moved and the spins started along c. All the others leave it out. A small change in an actinide's spin doesn't show that the coupling matters little.", "The moments on neptunium are the spins alone, without the orbital moment, which opposes the spin and is usually as large or larger. The real moments on neptunium, and their order, may be quite different, or they may vanish.", "With spin–orbit coupling a gap in r²SCAN+U is usually too narrow, so it needn't be nearer the real one than the gap without.", "With a U, an order of the f orbitals can distort a crystal far more than it really does."], "caution": "Some of these results are doubtful; see the notes after them.", "values": {"magnetic_order": "antiferromagnetic", "kind_of_order_is_decided_in_this_method": true, "net_moment_μB_per_formula_unit": 0.0, "site_moments_μB": {"Np2": [0.89, -0.89], "O3": [0.04, -0.04]}, "with_spin_orbit": {"sizes_of_spin_moments_μB": {"Np": {"from": 0.0, "to": 0.82}}}, "without_it_on_the_same_k_points": {"sizes_of_spin_moments_μB": {"Np": {"from": 0.0, "to": 0.89}}}, "list_of_orders": [{"order": "spins opposed in all of the Np2–Np2 pairs at 4.38 Å and none at 6.20 Å", "energy_meV_per_magnetic_atom": -6.3}, {"order": "the ground state's order (spins opposed in all of the Np2–Np2 pairs at 4.38 Å and all at 6.20 Å)", "energy_meV_per_magnetic_atom": -6.3}, {"order": "spins opposed in all of the Np2–Np2 pairs at 4.38 Å and half at 6.20 Å", "energy_meV_per_magnetic_atom": -6.3}, {"order": "spins opposed in half of the Np2–Np2 pairs at 4.38 Å and half at 6.20 Å", "energy_meV_per_magnetic_atom": -3.3}, {"order": "parallel spins", "energy_meV_per_magnetic_atom": 0}]}, "structure": {"cell": {"a": 8.769, "c": 8.759}, "sites": [["K", "2a", 0, 0, 0], ["Tl", "8f", 0.25, 0.25, 0.25], ["Np", "2b", 0, 0, 0.5], ["Np", "4c", 0, 0.5, 0], ["O", "4d", 0, 0.5, 0.25], ["O", "4e", 0, 0, 0.2897], ["O", "8i", 0.2898, 0, 0], ["O", "8j", 0.2577, 0.5, 0]], "relaxed_in": "r²SCAN+U (U = 1 eV on Np)", "starting_structure": "a calculated one from the Alexandria database"}, "ground_state": {"method": "r²SCAN+U", "program": "dft", "energy_above_hull_meV_per_atom": 40}, "notes_on_the_results": {"notes": ["By their coarse meshes of k-points, the list's energies can be several meV off.", "The crystal's relaxation began in space group Im-3m with 20 atoms in the primitive cell, and didn't keep that symmetry.", "Spins are opposed in all of the Np2–Np2 pairs at 4.38 Å and in all at 6.20 Å. The spins form alternating (101) layers, 3.1 Å apart. In the usual cubic axes of the undistorted crystal, they are (110) layers. The pairs that O bridges at over 140° are Np–O–Np at 4.38 Å (180°), all opposed.", "This is the lowest state found from eight collinear starts. The list's distances and energies, per magnetic atom, are from rougher runs with fewer k-points, on the structure relaxed from parallel spins. With the full k-points, and relaxed only where that promised a gain, this state lies 6.3 meV per magnetic atom below parallel spins. Relaxing this order promised next to no gain, so its structure is the one to which the parallel start relaxed. The list leaves out further states, from −0.2 up. The atoms that count as magnetic here are 2/3 of the Np.", "The electrons with a U may settle in several states, and this is the lowest that a search found in this cell. The orbitals with a U have less symmetry than the starting structure, and the atoms were free to follow. A run that starts from free atoms' orbitals, with high parallel spins, ends instead in a metal. That lies 13 meV per atom above the lowest state that a search of the orbitals finds, with both on a starting guess that a learned potential had relaxed and DFT hadn't."]}}